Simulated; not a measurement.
{"formula": "La2MoSiO8", "space_group": "P2_1/c", "property": "Bader charges", "method": {"name": "r²SCAN, with Bader's analysis of the density", "program": "our DFT code", "known_error": "In our tests on over 100 crystals, our DFT code's and VASP's mean charges of an element differed by 0.01 e in the median, and by about 0.3 e at most, in perchlorates, where our DFT code's match a calculation with all the electrons."}, "notes": ["Sites are numbered by element in the order of the structure's list, and are given only where an element's atoms differ by 0.05 e or more.", "A Bader charge is not an oxidation state: in a salt it's usually smaller, and in an alloy it also counts how the atoms share the space.", "Our own script averages the atoms' charges, and gives any maximum of the density on a bond between two like atoms of a non-metal or metalloid to those atoms.", "The remaining notes are on the crystal's structure and ground state.", "In a wide-gap oxide of Ti, V, Nb, Ta, Mo or W, the gap in r²SCAN is typically 0 to 15% below the measured edge of absorption, by our tests."], "structure": {"cell": {"a": 10.349, "b": 11.941, "c": 5.195, "beta": 90.8}, "sites": [["La", "4e", 0.099, 0.1284, 0.0058], ["La", "4e", 0.3361, 0.625, 0.5069], ["Mo", "4e", 0.3787, 0.1296, 0.5006], ["Si", "4e", 0.1268, 0.6165, 0.0102], ["O", "4e", 0.0017, 0.6869, 0.9024], ["O", "4e", 0.0858, 0.5557, 0.2797], ["O", "4e", 0.181, 0.5334, 0.7848], ["O", "4e", 0.2509, 0.6951, 0.0953], ["O", "4e", 0.2577, 0.211, 0.3416], ["O", "4e", 0.3082, 0.0576, 0.7604], ["O", "4e", 0.4513, 0.0439, 0.2629], ["O", "4e", 0.4967, 0.7114, 0.8539]], "relaxed_in": "r²SCAN", "starting_structure": "a calculated one from the Open Quantum Materials Database"}, "values": {"mean_charges_e": {"La": 2.27, "Mo": 2.76, "Si": 3.3, "O": -1.33}, "charges_of_unlike_sites_e": {"O1": -1.57, "O2": -1.55, "O3": -1.57, "O4": -1.54, "O5": -1.1, "O6": -1.07, "O7": -1.09, "O8": -1.09}, "mean_basin_volumes_Å3": {"La": 17.8, "Mo": 9.8, "Si": 2.8, "O": 14.0}}, "ground_state": {"method": "r²SCAN", "program": "our DFT code", "energy_above_hull_meV_per_atom": 0, "magnetic_order": "none"}, "run_times": {"this_property": ["Our DFT code, r²SCAN single point with Bader charges (48 atoms, 72 k-points): 38 s on 16 vCPUs (AMD EPYC)."]}}